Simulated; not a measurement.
{"material": "amorphous P₁₃Se₈₇", "nominal_atomic_percent": {"P": 13.0, "Se": 87.0}, "how_its_cells_were_made": "A learned potential (a NEP) cooled 6 melts of about 100 atoms (starting temperature 1200 K) at 0.7 K/ps, under 0.3 GPa, and another, PET-MAD, annealed them. VASP, in r²SCAN+rVV10 without spin, then relaxed each glass's atoms and volume at 0 K. The melts were cooled under a load, which was chosen to bring six trial glasses near their measured densities. So fast a quench leaves more disorder than a real glass has, and the composition may really crystallise or unmix.", "cell": "Number 2 of 6. One cell's values scatter about the glass's.", "atoms_in_the_cell": {"P": 12, "Se": 85}, "structure": {"method": "A learned potential's quench, last relaxed in r²SCAN+rVV10 by our DFT code.", "cubic_cell_side_angstrom": 14.323, "positions_angstrom": {"P": [[4.28, 3.13, 1.27], [5.2, 3.78, 6.16], [3.27, 2.88, 11.53], [9.52, 0.86, 8.92], [10.39, 2.15, 2.85], [12.16, 3.86, 8.78], [10.56, 7.07, 2.0], [0.68, 2.98, 9.86], [2.22, 10.26, 2.6], [12.45, 1.8, 3.71], [4.44, 11.92, 4.66], [12.29, 13.52, 9.83]], "Se": [[7.71, 6.82, 8.05], [1.4, 4.2, 11.67], [9.82, 9.21, 12.21], [6.31, 2.69, 0.21], [0.82, 7.69, 4.15], [4.46, 1.61, 6.02], [7.97, 4.44, 8.12], [3.71, 11.88, 11.2], [0.31, 1.67, 6.4], [7.02, 12.47, 9.37], [0.18, 10.83, 5.4], [7.93, 10.93, 5.56], [5.01, 4.89, 2.46], [3.67, 12.05, 2.48], [9.55, 0.44, 4.14], [14.32, 8.77, 8.08], [2.21, 10.62, 9.8], [0.43, 10.88, 1.4], [10.95, 13.62, 7.99], [9.43, 10.15, 3.91], [2.74, 6.56, 9.18], [7.0, 10.64, 0.68], [10.95, 5.07, 0.86], [7.11, 6.47, 4.55], [8.9, 5.07, 12.58], [8.26, 10.48, 9.08], [13.2, 10.76, 7.33], [6.95, 5.05, 11.19], [0.18, 13.78, 9.37], [12.72, 5.1, 3.7], [2.94, 5.97, 2.85], [13.92, 3.26, 2.82], [6.74, 0.51, 0.91], [2.37, 0.84, 12.18], [11.1, 5.5, 7.59], [8.67, 2.17, 5.67], [5.05, 10.11, 7.19], [3.03, 4.56, 6.09], [12.37, 2.14, 5.96], [2.52, 7.1, 0.83], [3.07, 11.35, 7.77], [5.68, 3.91, 8.39], [2.85, 2.66, 9.19], [4.56, 9.68, 4.92], [5.75, 7.68, 13.3], [11.8, 0.41, 11.49], [8.43, 7.0, 1.12], [3.41, 14.04, 10.33], [14.3, 4.68, 8.52], [5.15, 13.64, 13.93], [6.46, 11.88, 13.12], [0.23, 13.72, 7.03], [10.27, 3.31, 11.91], [4.76, 7.67, 9.87], [13.4, 9.33, 3.96], [3.62, 9.15, 1.16], [13.49, 10.66, 11.66], [5.38, 1.03, 3.91], [8.72, 7.41, 6.07], [11.18, 13.21, 2.21], [10.01, 11.42, 13.01], [10.89, 7.37, 9.03], [3.57, 1.36, 2.43], [13.25, 14.11, 3.1], [10.74, 1.29, 0.87], [11.32, 11.5, 4.17], [14.17, 12.73, 12.76], [13.05, 7.9, 9.82], [13.11, 5.39, 0.03], [11.75, 11.33, 10.22], [12.04, 8.5, 1.04], [7.78, 9.25, 11.03], [12.66, 7.44, 13.33], [6.71, 12.64, 4.51], [14.05, 6.01, 5.37], [5.39, 5.4, 12.91], [1.63, 11.62, 13.74], [2.54, 3.48, 0.08], [3.06, 6.78, 6.86], [8.39, 13.99, 10.52], [12.12, 4.44, 10.97], [7.9, 0.7, 7.31], [9.34, 11.17, 0.91], [4.06, 8.62, 11.89], [7.09, 7.99, 2.8]]}}, "density": {"method": "The volume that VASP's r²SCAN+rVV10 gave after the learned potential's quench.", "known_error": "It was about 4% under the measured density in 32 chalcogenide glasses and films.", "g_per_cm3": 4.0}, "thermal_conductivity": {"method": "Calculated by the harmonic theory of Allen and Feldman, in r²SCAN+rVV10 without spin, by our plane-wave PAW DFT code. That relaxed the cell's atoms again at its volume, to 0.003 eV/Å, and found its force constants by perturbation theory, at 300 eV and Γ. They were interpolated to 4×4×4 wavevectors, with the long-ranged forces of the Born charges. A mode's diffusivity sums its couplings to the others by the heat flux, and we gave that sum's delta function a Gaussian's standard deviation of 0.39 meV, which is four spacings of the lower half of the modes. The modes have Bose–Einstein statistics, and the structure is frozen at every temperature. Anharmonicity, the long free paths of sound waves, any electrons' heat and a film's interfaces are left out.", "known_error": "It usually reads low, and it failed its check on changes. For about 35 chalcogenide glasses and films at room temperature, it gave a median of about 0.75 of the measured value, and 0.6 to 1.15 for eight in ten. Most bulk selenides read about 0.7, as did Ge₂Sb₂Te₅, the best-measured film, while one laboratory's films and two Te-rich glasses mostly read high. It followed the changes among bulk Ge–Ga–Se glasses, but among like tellurides it did worse than assuming none. Other temperatures are unchecked, and many such glasses soften or crystallise below 600 K.", "cautions": ["Some of these results are doubtful; see the notes after them."], "at_300_k_w_per_m_k": 0.136, "along_x_y_and_z_at_300_k_w_per_m_k": [0.123, 0.142, 0.144], "by_temperature_w_per_m_k": {"100 K": 0.126, "150 K": 0.132, "200 K": 0.134, "250 K": 0.135, "300 K": 0.136, "400 K": 0.137, "500 K": 0.137, "600 K": 0.137}, "notes_on_the_results": {"cautions": ["In this cell, some interpolated modes away from Γ are imaginary, and are left out."]}}, "dielectric_response": {"method": "Perturbation theory in r²SCAN+rVV10 by our DFT code, on one shifted k-point, with the ions' part from the harmonic modes at Γ. One soft mode can dominate that part in a cell.", "known_error": "These weren't checked against measurements, and defect levels in a quenched cell's gap can inflate them. In 99 chalcogenide cells the electronic constant was a median 6% above that of a method in VASP, and the static one 9%.", "electronic_dielectric_constant": 7.42, "static_dielectric_constant": 9.89, "mean_born_charges_e": {"P": 1.35, "Se": -0.19}}, "run_times": ["r²SCAN+rVV10 relaxation, perturbation theory with a field and Allen–Feldman sums in our DFT code (97 atoms): 1,177 s on 16 vCPUs (AMD EPYC)."]}